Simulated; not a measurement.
{"formula": "YScO3", "space_group": "Pnma", "property": "point defect", "of": {"defect": "Tm on Y's site"}, "method": {"name": "r²SCAN supercell at one k-point, searched from several starting structures in PBEsol, corrected for its size, and set against HSE06's band edges, with the 4f electrons of Tm held in the core, as many as Tm³⁺ has", "program": "VASP 6.6.1, with our DFT code for the band edges and the permittivity, and pydefect 0.10.1 for the correction", "known_error": "This sort of defect wasn't checked systematically, but donors' levels deeper than 0.1 eV were 0.4 eV from measured ones on average, and anion vacancies' 0.6 eV; any level at which the 4f shell of Tm gains or loses an electron is missing, and so is any charge that needs one; formation energies were 0.5 eV off for Schottky and Frenkel pairs, nearly all in halides, and a like calculation of neutral oxygen vacancies was 0.8 eV off."}, "notes": ["Charges from +2 to −2 were calculated, in a supercell of 80 atoms whose images lie 10.8 Å apart. There, at one mean-value k-point, away from Γ, VASP relaxed 16 defect structures with PBEsol, and then, with r²SCAN, the best at each charge that the defect held. A relaxation stops, often at its first step in the second functional, once it is predicted to gain under 4 meV more in the first or 8 meV in the second, and that gain is counted. One that runs out of steps may have up to 50 meV left. The size correction (after Kumagai and Oba) uses a static permittivity of 21 to 34 by axis.", "The 4f electrons of Tm are held in the core, so any band edge, level or trapping that they would bring is left out.", "O₂ is taken as no richer than at 1000 K and 1 bar, and all else is at 0 K.", "The remaining notes are on the crystal's structure and ground state.", "The gap in r²SCAN is typically 20 to 30% too narrow, by our tests."], "caution": "Some of these results are doubtful; see the notes after them.", "values": {"host_band_gap_eV": 6.33, "stable_charges": [0], "further_charges_may_be_stable": true, "transition_levels": [], "formation_energy_with_fermi_level_at_valence_band_top_eV": {"0": 0.2}, "formation_energy_with_fermi_level_in_mid_gap_eV": 0.2, "growth_for_these_energies": {"favours_the_defect": "most", "chemical_potentials_from_elements_at_0_K_eV": {"Tm": -8.4, "Y": -8.04}, "in_equilibrium_with": ["the phases into which the crystal would decompose, in its place", "solid Sc₂O₃ from the Materials Project", "solid Tm₃ScO₆ (structure by analogy)"]}}, "structure": {"cell": {"a": 5.712, "b": 7.911, "c": 5.421}, "sites": [["Y", "4c", 0.0631, 0.25, 0.4803], ["Sc", "4a", 0, 0, 0], ["O", "4c", 0.4433, 0.25, 0.6292], ["O", "8d", 0.1939, 0.5677, 0.691]], "relaxed_in": "r²SCAN", "starting_structure": "a calculated one from the Materials Project"}, "ground_state": {"method": "r²SCAN", "program": "our DFT code", "energy_above_hull_meV_per_atom": 15, "magnetic_order": "none"}, "notes_on_the_results": {"notes": ["Aligned by the mean electrostatic potential, HSE06's valence-band top lies 0.71 eV below r²SCAN's, and its conduction-band bottom 0.54 eV above r²SCAN's, whose gap is 5.08 eV with the supercell's settings. Unless it is said below, a deep level stays put while those edges move, so its depth changes by that edge's shift.", "The charges' crossing (+2/0) lies 0.27 eV above the valence-band top.", "At a charge of 0, it has 6 O at 2.20 to 2.48 Å, where Y had 6 O at 2.22 to 2.54 Å. At a charge of +2, it has 6 O at 2.14 to 2.28 Å, where Y had 6 O at 2.22 to 2.54 Å, and lies 0.4 Å off the site, and 2 O atoms have moved 0.7 to 0.9 Å off their sites. At a charge of −2, it has 6 O at 2.16 to 2.62 Å, where Y had 6 O at 2.22 to 2.54 Å, and lies 0.3 Å off the site, and one O atom has moved 0.8 Å away from the defect's site. At a charge of +1 the defect has the localised hole. It is shared by two O, which close from 2.84 to 2.38 Å and hold 39% of its orbital each.", "These energies put the crystal 15 meV per atom above its competing phases of other formulas, which is within the functional's error, so it is taken as level with them, which narrows the chemical potentials' range or fixes them.", "The following capture's numbers are only for information, and aren't settled, since the energy of one of its two charges isn't. At a charge of +1 the defect can capture an electron from the conduction-band bottom, which frees 5.82 eV. The atoms then move, by 3.1 amu^½ Å in mass-weighted distance, and give 1.37 eV to phonons, so the emission peaks at 4.45 eV. Of that relaxation, 0.36 eV is the correction for the cell's size, mostly for the ions' polarisation beyond it. The motion and its forces are only those within the cell. By the forces that set off that motion, the phonons' mean energy is 54 meV, and so the Huang–Rhys factor is 25. That makes the band 0.64 eV wide at half its height in the cold, and 0.72 eV at 300 K. The two states' parabolas cross 3.6 eV up, which is the classical barrier to capture without light. Any error in HSE06's gap passes into these energies.", "The charge −1 misses being stable by 0.62 eV. But its electron is taken to move with the conduction-band bottom from r²SCAN to HSE06, which adds 0.54 eV, while those at −2 aren't, in much the same structure. So it may be stable, and its energy and levels aren't settled. A hole traps itself beside it by 0.51 eV, and in the perfect crystal by 0.47 eV, so the defect hardly binds it, and the energy and levels at a charge of +1 aren't counted. Whether a charge more positive than 0 is stable isn't known, since that turns on an energy that this method can't give. Whether a charge more negative than 0 is stable isn't known, since that turns on an energy that this method can't give.", "These numbers aren't settled, and are only for information. With the Fermi level at the valence-band top, the formation energy came out at −0.35 eV at a charge of +2, −0.31 eV at +1, 6.72 eV at −1 and 11.99 eV at −2. A localised carrier's energy is from an orbital of the distorted cell without it, and moves with its band edge from r²SCAN to HSE06. Counted from the valence-band top, the runs put the level (+2/+1) at 0.04 eV, the level (+1/0) at 0.51 eV and the level (0/−2) at 5.90 eV.", "An electron that might trap itself beside it wasn't sought. This Tm has no valence electron left to give once the defect's charge is 0, so at +2 the further holes are on the host's atoms, some of which may have formed a new bond. Only the nearest neighbours are listed, so longer bonds may be left out. HSE06 often makes so wide a gap too narrow, by a few tenths of an eV or, in the widest, by over 2 eV, so levels may lie further from one edge or both than is given, and one just inside the true gap may be missed. The edges' error also passes into the formation energies of charged states, and of those with a shallow or localised carrier."]}, "run_times": {"this_property": ["Our DFT code, r²SCAN single point (20 atoms, 36 k-points): 6 s on 4 vCPUs (AMD EPYC).", "Our DFT code, HSE06 single point with band energies (20 atoms, 24 k-points, bands at 1 k-point): 37 s on 16 vCPUs (AMD EPYC).", "Our DFT code, r²SCAN single point with band energies (20 atoms, 90 k-points, bands at 4 k-points): 14 s on 4 vCPUs (AMD EPYC).", "Our DFT code, r²SCAN DFPT Γ-point phonons, permittivity and Born charges with their ground state (20 atoms, 36 k-points, further k-points of its own for the field's response): 38 s on 16 vCPUs (AMD EPYC).", "pydefect, finite-size charge corrections, 25 runs: 1 to 7 s each on 4 vCPUs (AMD EPYC), summing to 71 s.", "Its runs, timed or not, include those on the perfect crystal, and any on an element, but not those behind its hull of competing phases."]}}